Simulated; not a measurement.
{"material": "an amorphous solid of 50.0% Na₂O, 50.0% B₂O₃ by moles", "nominal_atomic_percent": {"B": 25.0, "Na": 25.0, "O": 50.0}, "how_its_cells_were_made": "The learned potential PET-MAD-S 1.6 cooled 6 melts of about 100 atoms (starting temperature 1600 to 2100 K) at 44 to 58 K/ps, with its pressure corrected to DFT's, to 45% of their starting temperature, and then to 300 K in a few ps. VASP, in r²SCAN+rVV10 without spin, then relaxed each glass's atoms and volume at 0 K. Springs kept the hot anions from pairing. So fast a quench leaves more disorder than a real glass has, and the composition may really crystallise or unmix.", "caution": "Some of these results are doubtful; see the notes after them.", "cells": 6, "density": {"method": "The volume that VASP's r²SCAN+rVV10 gave after the learned potential's quench.", "known_error": "It was 4% from the measured density (root mean square) in 45 oxide glasses and dense films.", "g_per_cm3": 2.22}, "thermal_conductivity": {"method": "Calculated by the harmonic theory of Allen and Feldman, in r²SCAN+rVV10 without spin, by our plane-wave PAW DFT code. That relaxed each cell's atoms again at its volume, to 0.003 eV/Å, and found its force constants by perturbation theory, at 500 eV and Γ. They were interpolated to 4×4×4 wavevectors, with the long-ranged forces of the Born charges. A mode's diffusivity sums its couplings to the others by the heat flux, and we gave that sum's delta function a Gaussian's standard deviation of 0.98 to 1.1 meV, which is four spacings of the lower half of the modes. The modes have Bose–Einstein statistics, and the structure is frozen at every temperature. Anharmonicity, the long free paths of sound waves, any electrons' heat and a film's interfaces are left out.", "known_error": "It usually reads low, and it failed its check on films. For about 55 bulk oxide glasses at room temperature, it gave a median 0.8 of the measured value, and 0.65 to 1.1 for eight in ten. About a quarter of those were measured as diffusivities, which we multiplied by our own heat capacities. For 19 oxide and nitride films the median was 0.8 too, but that range was 0.5 to 1.6, and it predicted the changes between one laboratory's films no better than assuming none. In–Zn and In–Ga–Zn oxides read 0.45 to 0.75, and no oxide of Hf or Zr could be checked. Other temperatures are nearly unchecked, and the cold values can be much lower still, as Si₃N₄'s was at 100 K.", "numerical_tests": "In tests on three to fourteen oxide cells each, other k-points, a higher cutoff or HSE06 moved the value at 300 K by under 2%. Twice the atoms moved Al₂O₃'s by 2%, and SiO₂'s by −1 ± 8%. VASP's force constants, with our own sum, agreed within 3% in two cells.", "cautions": ["Some of these results are doubtful; see the notes after them."], "at_300_k_w_per_m_k": 0.596, "its_standard_error_over_the_cells": 0.008, "by_cell_at_300_k_w_per_m_k": {"1": 0.623, "2": 0.592, "3": 0.614, "4": 0.581, "5": 0.574, "6": 0.594}, "thermal_diffusivity_at_300_k_mm2_per_s": 0.272, "by_temperature_w_per_m_k": {"100 K": 0.412, "150 K": 0.501, "200 K": 0.548, "250 K": 0.577, "300 K": 0.596, "400 K": 0.624, "500 K": 0.644, "600 K": 0.658}, "notes_on_the_results": {"cautions": ["In cells 1 and 6, some interpolated modes away from Γ are imaginary, and are left out."]}}, "minimum_thermal_conductivity": {"method": "Cahill and Pohl's formula, for comparison, with the speeds of sound from Voigt's averages of VASP's r²SCAN+rVV10 elastic constants. For those a learned potential proposed how the ions follow a strain.", "known_error": "For about 75 oxides and nitrides, the value at 300 K was a median 1.0 times the measured one, and 0.7 to 1.6 for eight in ten. Such cells' Young's moduli average about a fifth under the measured ones, so the speeds are probably a tenth low.", "longitudinal_and_transverse_speeds_km_per_s": [4.76, 2.4], "at_300_k_w_per_m_k": 0.9, "at_high_temperature_w_per_m_k": 1.0}, "thermodynamics": {"method": "Our harmonic sums over the same r²SCAN+rVV10 modes of our DFT code, at constant volume.", "known_error": "They weren't checked against measurements. They leave out anharmonicity, expansion, the glass transition and the configurational entropy.", "heat_capacity_j_per_g_k": {"100 K": 0.48, "150 K": 0.663, "200 K": 0.797, "250 K": 0.902, "300 K": 0.988, "400 K": 1.12, "500 K": 1.21, "600 K": 1.28}, "vibrational_entropy_at_300_k_j_per_k_and_mole_of_atoms": 18.9, "zero_point_energy_mev_per_atom": 96.5}, "vibrations": {"method": "Our sums over the same harmonic r²SCAN+rVV10 modes and Allen–Feldman diffusivities of our DFT code, with the cells pooled. A participation ratio is 1 where all atoms share a mode's energy equally.", "known_error": "They weren't checked against measurements. In four cells of various glasses, VASP's wavenumbers agreed within about 5 cm⁻¹ (root mean square). So small a cell describes the lowest band poorly, and overstates a localised mode's participation ratio.", "columns": ["per cent of the modes", "their mean diffusivity in mm²/s", "per cent of the conductivity at 300 K", "their mean participation ratio at Γ", "per cent of the infrared intensity at Γ, by the Born charges of every cell"], "by_wavenumber_per_cm": {"0 to 100": [9.8, 0.568, 31.1, 0.39, 0.7], "100 to 200": [20.7, 0.366, 41.0, 0.37, 2.7], "200 to 300": [17.5, 0.233, 20.5, 0.29, 6.2], "300 to 400": [6.7, 0.116, 3.6, 0.18, 2.2], "400 to 500": [4.4, 0.039, 0.7, 0.15, 0.4], "500 to 600": [6.9, 0.039, 0.9, 0.14, 3.1], "600 to 700": [5.4, 0.038, 0.5, 0.15, 1.5], "700 to 800": [6.7, 0.035, 0.5, 0.11, 3.9], "800 to 900": [2.6, 0.042, 0.2, 0.14, 3.9], "900 to 1000": [2.7, 0.028, 0.1, 0.09, 2.5], "1000 to 1100": [2.5, 0.08, 0.2, 0.1, 12.2], "1100 to 1200": [3.8, 0.139, 0.4, 0.09, 13.3], "1200 to 1300": [1.8, 0.115, 0.1, 0.08, 6.5], "1300 to 1400": [1.8, 0.072, 0.0, 0.05, 8.2], "1400 to 1500": [3.0, 0.173, 0.1, 0.07, 17.7], "1500 to 1600": [2.0, 0.177, 0.1, 0.07, 9.2], "1600 to 1700": [0.5, 0.008, 0.0, 0.04, 0.1], "1900 to 2000": [0.5, 0.032, 0.0, 0.03, 2.2], "2000 to 2100": [0.7, 0.092, 0.0, 0.04, 3.5]}}, "dielectric_response": {"method": "Perturbation theory in r²SCAN+rVV10 by our DFT code, on a shifted 2×2×2 mesh, with the ions' part from the harmonic modes at Γ. One soft mode can dominate that part in a cell, so these are medians over every cell.", "known_error": "These weren't themselves checked against measurements. In 356 oxide cells both constants were a median 2% above those of a method in VASP, whose static constant erred by about 25% against measured oxides. That one was 1.6 to 1.8 times too high for five of nine films with much La or Zr, and only 0.4 to 0.6 of the four highest measured constants, those of Nb₂O₅, SrTa₂O₆, LaLuO₃ and a bismuth borate.", "electronic_dielectric_constant": 2.21, "static_dielectric_constant": 6.36, "mean_born_charges_e": {"B": 1.84, "Na": 1.06, "O": -1.45}}, "notes_on_the_results": {"caution": ["In these cells, as last relaxed in r²SCAN+rVV10 by our DFT code, boron has only two neighbours within 2 Å at 21 of 150 sites. The learned potential's fast quench often leaves such atoms, which a real glass needn't have. In r²SCAN+rVV10, cells with them typically have a harmonic mode at 1,800 to 2,100 cm⁻¹, which cells without them lack."]}, "run_times": ["r²SCAN+rVV10 relaxation, perturbation theory with a field and Allen–Feldman sums in our DFT code, 6 runs (100 atoms): 296 to 491 s each on 16 vCPUs (AMD EPYC, Intel Xeon)."]}